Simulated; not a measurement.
{"formula": "LaRhO3", "space_group": "Pnma", "property": "surface energy and band edges", "of": {"face": "(0 0 1)", "termination": "2 O, with O at 0.54 Å beneath it as cut"}, "method": {"name": "r²SCAN on a slab, with HSE06 for the band edges that are marked so", "program": "dft", "known_error": "In our tests on ten faces, ionisation energies were on average 0.4 eV off in HSE06 and 0.8 in r²SCAN, and up to 1.1 and 1.7 too low (MgO), and seven faces' affinities 0.3 and 0.4 eV off on average, and up to 0.9 and 1.2; the surface energy is untested."}, "notes": ["The band edges are the crystal's own, and leave out the face's states in the gap.", "The cut breaks 13.2 La–O (2.36 to 2.63 Å) and 8.8 Rh–O (2.08 Å) bonds per nm², for the two new faces together.", "The slab is bare and stoichiometric. A learned potential (PET-OMat) chose its cut and starting positions, from which r²SCAN relaxed it, with its middle held. A reconstruction may have been missed."], "caution": "The crystal's structure or ground state is in some doubt; see the notes after the results.", "values": {"surface_energy_J_per_m2": 1.54, "ionisation_energy_eV": 4.49, "electron_affinity_eV": 3.64, "ionisation_energy_hse06_eV": 5.32, "electron_affinity_hse06_eV": 3.19, "gap_at_face_eV": 0.54, "empty_surface_states_below_conduction_bottom_eV": 0.3, "tensile_surface_stress_averaged_over_directions_N_per_m": 1.0, "outer_atoms_move_out_from_slab_middle_A": {"O": -0.17}}, "structure": {"cell": {"a": 5.751, "b": 7.904, "c": 5.516}, "sites": [["La", "4c", 0.0616, 0.25, 0.4843], ["Rh", "4a", 0, 0, 0], ["O", "4c", 0.4759, 0.25, 0.5966], ["O", "8d", 0.2004, 0.5493, 0.6951]], "relaxed_in": "r²SCAN", "starting_structure": "a measured one from the Crystallography Open Database", "slab": {"atoms": 60, "thickness_A": 16.5, "surface_cell": {"a": 5.75, "b": 7.9, "gamma": 90.0}}}, "ground_state": {"method": "r²SCAN", "program": "dft", "energy_above_hull_meV_per_atom": 0, "magnetic_order": "none"}, "notes_on_the_results": {"notes": ["The band edges in HSE06 rest on its gap for the crystal, of 2.13 eV. In our tests on eight semiconductors of Ru or Ir, HSE06's gaps were 0.3 eV wider than measured on average, and r²SCAN's were the nearer in six.", "The remaining notes are on the crystal's structure and ground state.", "Learned potentials relaxed some other structures of this formula and put them higher, and DFT didn't calculate them, so one may still be lower.", "In our tests on compounds of Rh, Ir, Pd, Pt or Au with oxygen or a halogen, so narrow a gap in r²SCAN was typically 45 to 65% narrower than HSE06's, which may itself be too wide."]}, "run_times": {"this_property": ["The learned potential PET-OMat, first guess at the structure, which DFT may not use (20 atoms): 12 s on 4 vCPUs (AMD EPYC).", "The learned potential PET-OMat, screening and relaxations of candidate slabs, 3 runs (at most 128 atoms): from 94 s (1 face) to 7.3 min (13 faces) on 16 vCPUs, summing to 12 min.", "r²SCAN relaxation in a fixed cell, 6 runs (cell with vacuum): from 24 s (40 atoms, 12 k-points, 6 steps) to 1.7 min (120 atoms, 8 k-points, 5 steps) on 16 vCPUs (AMD EPYC), summing to 5.5 min.", "r²SCAN single point, 11 runs: from 10 s (40 atoms, 75 k-points) to 2.0 min (60 atoms, 100 k-points, cell with vacuum) on 16 vCPUs (AMD EPYC), summing to 7.8 min.", "r²SCAN single point, 5 runs: from 23 s (20 atoms, 140 k-points) to 34 s (40 atoms, 9 k-points, cell with vacuum) on 4 vCPUs (AMD EPYC), summing to 2.4 min.", "r²SCAN single point with band energies, 3 runs (cell with vacuum): from 80 s (60 atoms, 24 k-points, bands at 22 k-points) to 3.4 min (120 atoms, 15 k-points, bands at 18 k-points) on 16 vCPUs (AMD EPYC), summing to 6.1 min.", "r²SCAN single point with band energies, 2 runs (20 atoms, bands at 1 k-point): 16 s (64 k-points) and 17 s (90 k-points) on 4 vCPUs (AMD EPYC).", "HSE06 single point with band energies (20 atoms, 64 k-points, bands at 1 k-point): 45 s on 16 vCPUs (AMD EPYC).", "HSE06 single point, 3 runs (cell with vacuum): from 65 s (40 atoms, 9 k-points) to 4.4 min (80 atoms, 6 k-points) on 16 vCPUs (AMD EPYC), summing to 7.0 min.", "Together these used 11 vCPU-hours.", "These runs were for 4 cuts of its faces together."]}}